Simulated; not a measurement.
{"material": "amorphous W₇₅Al₁₈Ta₇", "nominal_atomic_percent": {"Al": 18.0, "Ta": 7.0, "W": 75.0}, "how_its_cells_were_made": "The learned potential PET-MAD-S 1.6 cooled 6 melts of about 100 atoms (starting temperature 3100 to 3600 K) at 38 to 120 K/ps, with its pressure corrected to DFT's, to 45% of their starting temperature, and then to 300 K in a few ps. VASP, in r²SCAN at one k-point, without spin, then relaxed each glass's atoms and volume at 0 K. So fast a quench leaves more disorder than a real glass has, and the composition may really crystallise or unmix.", "cell": "Number 5 of 6. One cell's values scatter about the glass's.", "atoms_in_the_cell": {"Al": 17, "Ta": 7, "W": 73}, "structure": {"method": "A learned potential's quench, relaxed in r²SCAN by VASP.", "cubic_cell_side_angstrom": 11.655, "positions_angstrom": {"Al": [[3.23, 9.87, 10.06], [5.03, 1.07, 8.82], [7.52, 4.32, 10.22], [11.04, 3.23, 7.38], [3.75, 3.09, 10.3], [11.12, 10.91, 7.17], [3.44, 0.29, 2.5], [1.15, 6.19, 1.85], [6.88, 11.21, 7.53], [5.4, 8.24, 10.19], [9.35, 5.22, 0.7], [2.99, 8.62, 5.58], [3.6, 7.5, 8.54], [0.34, 5.52, 8.78], [9.33, 6.33, 8.92], [7.68, 1.58, 9.2], [3.01, 4.96, 8.5]], "Ta": [[6.01, 7.92, 5.57], [9.15, 3.87, 5.41], [10.48, 1.32, 9.2], [8.66, 10.43, 2.21], [1.71, 9.62, 3.07], [3.58, 7.41, 3.07], [4.28, 9.47, 0.97]], "W": [[6.13, 10.88, 10.18], [0.88, 0.84, 2.81], [1.32, 6.64, 4.49], [1.86, 11.28, 0.49], [11.61, 8.75, 5.5], [1.47, 7.05, 7.07], [3.8, 4.88, 1.11], [10.36, 6.23, 3.89], [8.44, 1.23, 4.3], [10.98, 5.69, 6.36], [6.82, 4.54, 1.21], [5.22, 5.5, 3.53], [4.89, 9.54, 7.65], [4.51, 10.17, 4.1], [7.74, 6.0, 3.64], [0.29, 10.58, 9.93], [2.34, 0.74, 9.53], [5.7, 6.99, 1.06], [1.15, 3.03, 9.49], [10.4, 4.06, 10.08], [3.18, 7.25, 11.4], [7.27, 9.28, 0.08], [10.74, 8.44, 8.09], [3.38, 2.49, 7.52], [1.56, 11.14, 5.25], [7.43, 1.72, 1.94], [6.82, 3.42, 3.92], [7.65, 6.82, 10.92], [9.18, 1.08, 6.8], [6.37, 8.74, 2.89], [3.96, 0.11, 6.33], [5.99, 11.38, 1.62], [2.78, 4.58, 3.55], [5.08, 5.45, 10.53], [5.68, 3.69, 8.38], [6.45, 6.29, 8.35], [8.62, 6.86, 6.36], [7.64, 8.59, 8.71], [11.12, 10.7, 1.22], [2.58, 2.02, 4.48], [3.9, 6.02, 6.07], [9.04, 2.71, 0.05], [10.13, 1.35, 2.2], [7.12, 10.72, 4.88], [0.05, 3.79, 1.04], [4.57, 3.41, 5.41], [1.13, 7.93, 9.67], [0.2, 3.97, 3.73], [6.59, 5.05, 6.03], [9.98, 8.99, 11.03], [10.97, 8.39, 2.42], [1.64, 4.07, 6.2], [1.92, 9.87, 7.68], [4.68, 2.78, 2.3], [9.05, 10.7, 9.11], [1.25, 8.73, 0.52], [8.53, 3.95, 7.87], [11.57, 1.43, 11.58], [8.82, 8.53, 4.22], [1.12, 1.19, 7.25], [1.81, 5.06, 10.95], [11.3, 1.7, 5.01], [11.17, 6.6, 11.19], [8.55, 0.17, 11.48], [6.75, 2.11, 6.47], [10.44, 10.85, 4.31], [2.38, 2.36, 0.88], [9.26, 3.7, 2.77], [8.92, 9.64, 6.56], [8.59, 7.53, 1.68], [5.47, 1.04, 4.1], [6.18, 2.25, 11.32], [4.19, 0.62, 11.49]]}}, "density": {"method": "The volume that VASP's r²SCAN gave after the learned potential's quench.", "known_error": "Against 31 measured amorphous metals it was 3% high on average, and its root-mean-square error in a change was 9%.", "g_per_cm3": 15.9}, "resistivity": {"method": "Calculated by the Kubo–Greenwood formula, in r²SCAN without spin, by our plane-wave PAW DFT code, at 500 eV on a shifted 3×3×3 mesh. The formula's delta function is broadened to a half-width of 0.1 eV at 1/e of its height. The conductivity is averaged over the axes. The structure is VASP's relaxed one, with no thermal motion, so the temperature enters only by the Fermi function. Spin–orbit coupling, localisation beyond the cell, and a real sample's impurities, voids and surfaces are left out.", "known_error": "It narrowly missed our bar on 93 measured amorphous metals with under 40% of Mn, Fe and Co. It was about 10% low on average, and the root-mean-square error of the logarithm was 26% (32% among films), against 53% for one constant. By a split made afterwards, the 71 that are based on transition metals give 21% against 28%, with 83% of clearly different pairs in the right order, where our bar is 85%. All ten that measure over 300 µΩ cm came out at 0.4 to 0.7 of that. Only one of the 93 held nitrogen, and none was a boride or phosphide of an early transition metal.", "at_300_k_microohm_cm": 166.0, "at_other_broadenings_microohm_cm": {"0.05 eV": 166.0, "0.2 eV": 163.0, "0.4 eV": 152.0}, "notes_on_the_results": {"cautions": ["Among the checked alloys that were calculated at 100 to 200 µΩ cm, one constant did as well as this method (22%), so a small difference from another such alloy may not be real."]}}, "density_of_states": {"method": "Our sums over the same levels, in r²SCAN without spin, by our plane-wave PAW DFT code, each broadened by exp(−x²/s²) with s = 0.15 eV, and counting both spins.", "known_error": "It wasn't checked against measurements. A measured Sommerfeld coefficient is larger than the bare one, by the electrons' coupling to vibrations and spins.", "at_the_fermi_level_per_ev_and_atom": 0.58}, "run_times": ["r²SCAN ground state and Kubo–Greenwood sums in our DFT code (97 atoms): 228 s on 16 vCPUs (AMD EPYC)."]}